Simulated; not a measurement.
{"formula": "K2TlAlO4", "space_group": "I-4", "property": "spin–orbit splittings at the band edges", "method": {"name": "r²SCAN with spin–orbit coupling", "program": "dft", "known_error": "In our tests on 11 semiconductors with no atom heavier than tellurium, r²SCAN's split-off energies were typically 5% under the measured ones (in Carrier and Wei, arXiv:cond-mat/0403409), while its gaps are usually too narrow, and its spin splittings have had only one test against measurement (Sakano et al., arXiv:1205.3005)."}, "notes": ["The bands, and so the gap, were made self-consistent with spin–orbit coupling, with no atom moved.", "Coordinates of k are in the reciprocal axes of the conventional cell.", "The remaining notes are on the crystal's structure and ground state.", "The gap in r²SCAN is typically 20 to 30% too narrow, by our tests."], "structure": {"cell": {"a": 5.856, "c": 7.684}, "sites": [["K", "2a", 0, 0, 0], ["K", "2c", 0, 0.5, 0.25], ["Tl", "2b", 0, 0, 0.5], ["Al", "2d", 0, 0.5, 0.75], ["O", "8g", 0.1489, 0.2851, 0.6333]], "relaxed_in": "r²SCAN", "starting_structure": "a calculated one from the Alexandria database"}, "values": {"r²SCAN_gap_without_the_coupling_eV": 2.33, "r²SCAN_gap_with_the_coupling_eV": 2.33, "valence_top_at": "near k = (0.42, 0.33, 0.58)", "conduction_bottom_at": "Γ", "valence_spin_splitting_meV": 22, "conduction_spin_splitting_meV": 0, "conduction_spin_splitting_coefficient_α_eV_Å": "under 0.05"}, "ground_state": {"method": "r²SCAN", "program": "dft", "energy_above_hull_meV_per_atom": 75, "magnetic_order": "none"}, "notes_on_the_results": {"notes": ["Without the coupling, neither edge is a threefold level that lies clear of the other bands, so no split-off energy is given.", "Spins at the valence edge: the band's two branches lie 22 meV apart. The edge is a valley away from the k-points at which time reversal makes them meet, so it has no linear coefficient. Of such points the band comes nearest to the edge at the zone-boundary point k = (0.5, 0.5, 0), 43 meV lower, near which its branches part by 2αk, with α of 0.13 eV Å along [2 −3 0], under 0.05 along [0 0 1], and next to nothing at right angles to both.", "Spins at the conduction edge: the band's two branches lie within 1 meV of each other. Near Γ they have no splitting that is linear in k, or one with a coefficient under 0.05 eV Å. The fit gives about 0.008, which is too small to be resolved here."]}, "run_times": {"this_property": ["r²SCAN+SOC single point with band energies (8 atoms, 4×4×4 k-mesh, with a search for the band edges over many further k-points): 8 s on 16 vCPUs (Intel Xeon)."]}}